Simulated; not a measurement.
{"material": "amorphous SiO₂/largely crystalline HfO₂ with an oxide layer of 75% Pa and 25% In", "family": "dipole layers between amorphous silica and largely crystalline hafnia", "design": {"dopant": "In", "codopant": "Pa", "share": 75}, "added_cations_1e14_per_cm2": {"In": 1.81, "Pa": 5.44}, "method": "Learned potentials made this structure. NEP89 quenched the two films, and PET-MAD relaxed them, and then, with every mass set to 25 u, melted the middle of the stack at 5000 K, held it at 3200 K for 4.5 ps, cooled it to 1400 K in 9 ps and then to 100 K, and relaxed it. r²SCAN at 500 eV (PAW, Γ point, dipole correction) then relaxed it for up to 12 steps, towards 0.12 eV/Å. Atoms tagged 0 stayed where the potentials put them, and those tagged 2 moved as one body. The undoped stacks' and crystalline oxides' values were calculated beforehand in the DFT code, with the same PAW files. A threshold shift is the vacuum step of a blank, which is the same stack with a layer of HfO₂, less this stack's.", "check_against_measurements": "This method missed its check: for six elements, differences between mean shifts were 0.32 V off, where 0.25 was allowed and predicting no change gives 0.44. That supports a large change's direction, and not its size. The other quantities are unchecked. No measured shift was compared for In. No measured shift was compared for Pa.", "limits": "There is no silicon channel, gate metal or fixed charge, and the layer was put at the interface by hand. The potentials have no explicit long-range electrostatics. PET-MAD's energies favour large dipoles more than r²SCAN's do, so it probably exaggerates differences between layers. The slab's free faces can set its gap. The melt's height is fixed by an assumed volume for each oxide, which the added thickness mostly repeats.", "note": "This is one small glass. Its step scatters from glass to glass by 0.6 to 1.2 V, depending on the layer, so only the mean of many is a prediction. A state's shares are as the DFT code divides it among the atoms, and another division would give other shares.", "zero_of_the_shifts": "The blank only adds HfO₂ to HfO₂, which should shift nothing, yet its vacuum step lies 0.26 ± 0.05 V from that of the stack with no layer, for an unknown cause. So the zero of these shifts is unsure by about that much, and those from the blank were mostly more negative than the measured ones. This layer's mean shift is negative from the blank and positive from the stack with no layer, so the calculation doesn't show which way it moves a threshold.", "threshold_shift_of_all_cells_V": {"mean": -0.176, "standard_error": 0.06, "cells": 127, "mean_from_the_stack_with_no_layer": 0.085}, "r2SCAN": {"vacuum_step_hafnia_less_silica_eV": -0.183, "slab_gap_eV": 2.112, "highest_filled_state_shares": {"O": 0.95, "Si": 0.0, "Hf": 0.04, "In": 0.0, "Pa": 0.0}, "lowest_empty_state_shares": {"O": 0.09, "Si": 0.0, "Hf": 0.0, "In": 0.0, "Pa": 0.9}, "threshold_shift_V": -1.741, "largest_force_left_eV_per_angstrom": 0.3, "dopants": {"In": {"effective_coordination_number": 3.61, "oxygen_bond_angstrom": 2.028, "share_of_its_oxygens_on_Si": 1.0, "share_of_its_oxygens_on_Hf": 0.0}, "Pa": {"effective_coordination_number": 5.15, "oxygen_bond_angstrom": 2.16, "share_of_its_oxygens_on_Si": 0.33, "share_of_its_oxygens_on_Hf": 0.56}}, "Si_O_Si_bridges": 40, "oxygens_on_one_Si": 16, "O_O_bonds": 0}, "structure_from_the_learned_potentials": {"cell_angstrom": [10.5, 10.5, 30.0], "elements": "O O O O O Si O Si O O O O Si O Si O Si O Si O O O O Si O Si Si Si O Si O O O Si O Si Si O Si Si O O Si O O Si O Si O O O O O O O Si Si O O O O Si O O O O O O Si O O Si O O O O Hf O Hf Hf Hf Hf O O O O O O O Hf O O O O O O Hf O Hf Hf O O O O O O Hf O O O O Hf O Hf O O O Hf O Hf O O O O Hf O O O O O Hf Hf Hf O O Hf Hf O O Hf O Hf Hf Hf O O In Pa In O Pa Pa O O O O O Pa O Pa O O O O O O O Pa O O", "tags": "11101000101010011001111111101001000111111101001000110011101000000100001011211122222121222121112122121111212211212121222222112212221211111211211211111111111111111111111111", "positions_angstrom": [[4.472, 1.884, 10.525], [2.727, 7.479, 9.93], [5.763, 5.841, 13.797], [7.817, 4.798, 8.173], [10.424, 3.824, 12.302], [1.522, 1.25, 6.422], [5.402, 3.393, 7.916], [4.64, 0.647, 6.553], [10.201, 9.563, 13.138], [2.52, 8.545, 5.602], [3.949, 4.864, 9.883], [1.077, 5.396, 6.903], [5.225, 0.585, 9.753], [9.558, 6.74, 8.134], [8.636, 4.002, 7.017], [9.201, 1.318, 9.393], [3.058, 6.04, 10.619], [3.071, 0.876, 6.308], [10.462, 2.067, 8.775], [2.048, 8.231, 12.83], [1.672, 5.257, 10.931], [7.936, 6.79, 10.176], [4.964, 9.786, 10.747], [0.37, 4.326, 10.864], [4.576, 0.832, 18.468], [8.588, 7.578, 11.452], [0.441, 8.106, 13.085], [1.106, 8.886, 6.319], [7.656, 7.143, 12.667], [4.436, 5.568, 5.921], [0.708, 10.421, 5.859], [0.818, 2.882, 9.969], [4.964, 9.688, 5.92], [10.241, 6.297, 6.715], [1.336, 2.779, 5.816], [9.674, 10.207, 11.75], [4.39, 5.222, 13.166], [7.687, 3.118, 10.937], [4.43, 2.111, 12.228], [8.025, 1.626, 10.483], [3.99, 6.264, 11.932], [9.707, 4.94, 9.964], [2.011, 4.146, 6.449], [8.718, 1.051, 11.912], [1.316, 8.785, 7.946], [4.153, 4.334, 8.401], [2.925, 1.426, 12.422], [5.995, 3.208, 6.392], [0.04, 7.7, 5.937], [4.352, 5.691, 7.542], [10.138, 7.247, 11.912], [0.46, 0.011, 10.872], [7.597, 3.036, 6.286], [9.241, 5.176, 6.047], [2.874, 10.189, 9.554], [8.251, 3.622, 15.886], [6.599, 7.25, 13.878], [9.753, 3.099, 7.758], [3.152, 5.332, 14.174], [5.626, 4.54, 5.527], [3.855, 8.33, 7.841], [4.02, 8.399, 6.211], [4.667, 7.1, 5.475], [5.421, 1.825, 5.788], [1.115, 1.322, 7.967], [6.808, 0.801, 9.915], [2.792, 3.655, 7.802], [5.012, 0.698, 8.137], [2.661, 8.774, 8.863], [3.067, 4.83, 5.407], [4.596, 3.668, 12.629], [8.626, 5.834, 9.102], [0.648, 9.56, 19.997], [7.663, 4.789, 19.52], [2.138, 1.981, 24.592], [6.217, 8.697, 19.144], [0.803, 9.375, 17.988], [10.41, 4.906, 18.47], [7.387, 8.379, 24.165], [2.136, 5.793, 23.07], [0.387, 8.38, 24.168], [0.388, 3.129, 24.167], [7.388, 6.906, 22.777], [9.071, 0.346, 21.011], [0.386, 9.631, 22.583], [4.251, 6.881, 16.255], [0.388, 1.658, 22.777], [5.638, 7.234, 24.591], [0.388, 4.38, 22.584], [7.293, 10.078, 20.317], [9.135, 9.673, 24.538], [7.106, 3.512, 16.994], [1.183, 2.87, 19.416], [0.314, 7.436, 14.552], [9.136, 1.981, 24.591], [5.368, 3.328, 19.701], [3.888, 8.379, 24.168], [7.386, 1.656, 22.777], [6.091, 2.079, 17.944], [5.636, 5.792, 23.069], [8.824, 5.113, 15.594], [9.427, 2.929, 20.702], [1.185, 5.877, 16.351], [5.572, 8.506, 13.546], [2.137, 7.232, 24.593], [5.68, 5.816, 21.039], [5.636, 0.543, 23.066], [9.137, 7.232, 24.592], [5.543, 0.268, 20.989], [0.117, 7.526, 18.648], [3.885, 4.379, 22.586], [10.262, 7.874, 20.565], [7.386, 9.63, 22.581], [4.112, 4.908, 19.992], [3.885, 9.629, 22.584], [3.423, 9.897, 14.501], [2.134, 9.674, 24.541], [2.136, 0.544, 23.068], [0.387, 6.907, 22.778], [9.137, 0.544, 23.066], [5.637, 1.983, 24.592], [5.636, 4.424, 24.543], [9.617, 9.062, 16.728], [9.499, 5.954, 20.971], [7.387, 3.128, 24.168], [3.887, 1.657, 22.778], [2.132, 0.853, 21.02], [3.887, 6.905, 22.781], [7.385, 4.38, 22.584], [2.134, 4.424, 24.544], [6.998, 6.681, 19.663], [9.137, 5.793, 23.068], [3.674, 0.004, 20.082], [7.43, 0.662, 17.056], [5.11, 6.282, 18.771], [0.258, 1.157, 20.132], [4.562, 8.04, 17.994], [9.136, 4.422, 24.54], [10.014, 0.636, 18.324], [9.464, 0.695, 16.373], [5.637, 9.674, 24.54], [0.303, 4.449, 20.417], [7.409, 3.306, 20.624], [3.887, 3.128, 24.168], [8.615, 9.153, 11.084], [5.139, 1.51, 16.045], [2.045, 1.212, 10.595], [1.319, 3.899, 17.38], [8.573, 3.19, 12.79], [5.12, 9.409, 16.533], [9.295, 6.963, 16.48], [6.438, 10.334, 15.275], [7.627, 3.05, 14.488], [2.131, 5.409, 20.856], [3.042, 4.59, 18.306], [7.294, 1.548, 19.502], [2.47, 8.614, 16.98], [3.923, 9.575, 12.604], [8.361, 8.243, 20.358], [3.12, 0.631, 16.516], [5.328, 0.988, 12.973], [8.298, 0.253, 14.691], [3.435, 8.674, 19.494], [7.379, 7.776, 15.186], [9.613, 2.734, 16.26], [2.18, 0.425, 18.45], [2.515, 2.634, 16.215], [2.539, 7.09, 15.322], [7.852, 6.813, 17.815], [0.987, 0.249, 16.133]]}, "structure_after_r2SCAN": {"cell_angstrom": [10.5, 10.5, 30.0], "elements": "O O O O O Si O Si O O O O Si O Si O Si O Si O O O O Si O Si Si Si O Si O O O Si O Si Si O Si Si O O Si O O Si O Si O O O O O O O Si Si O O O O Si O O O O O O Si O O Si O O O O Hf O Hf Hf Hf Hf O O O O O O O Hf O O O O O O Hf O Hf Hf O O O O O O Hf O O O O Hf O Hf O O O Hf O Hf O O O O Hf O O O O O Hf Hf Hf O O Hf Hf O O Hf O Hf Hf Hf O O In Pa In O Pa Pa O O O O O Pa O Pa O O O O O O O Pa O O", "tags": "11101000101010011001111111101001000111111101001000110011101000000100001011211122222121222121112122121111212211212121222222112212221211111211211211111111111111111111111111", "positions_angstrom": [[4.557, 1.864, 10.516], [2.73, 7.466, 9.926], [5.618, 5.673, 13.855], [7.817, 4.798, 8.173], [10.4, 3.792, 12.299], [1.522, 1.25, 6.422], [5.402, 3.393, 7.916], [4.64, 0.647, 6.553], [10.181, 9.446, 13.285], [2.52, 8.545, 5.602], [3.947, 4.866, 9.876], [1.077, 5.396, 6.903], [5.253, 0.554, 9.756], [9.558, 6.74, 8.134], [8.636, 4.002, 7.017], [9.247, 1.271, 9.417], [3.034, 6.019, 10.618], [3.071, 0.876, 6.308], [10.462, 2.067, 8.775], [2.044, 8.21, 12.825], [1.649, 5.228, 10.899], [7.939, 6.742, 10.22], [4.936, 9.736, 10.697], [0.35, 4.299, 10.862], [4.343, 0.634, 18.544], [8.536, 7.416, 11.591], [0.46, 8.002, 13.152], [1.106, 8.886, 6.319], [7.665, 6.784, 12.784], [4.436, 5.568, 5.921], [0.708, 10.421, 5.859], [0.801, 2.835, 9.999], [4.964, 9.688, 5.92], [10.241, 6.297, 6.715], [1.336, 2.779, 5.816], [9.571, 10.051, 11.907], [4.261, 5.09, 13.172], [7.695, 3.03, 10.937], [4.391, 2.004, 12.178], [8.053, 1.535, 10.508], [3.925, 6.18, 11.962], [9.705, 4.908, 9.935], [2.011, 4.146, 6.449], [8.734, 0.976, 11.952], [1.316, 8.785, 7.946], [4.153, 4.334, 8.401], [2.883, 1.299, 12.358], [5.995, 3.208, 6.392], [0.04, 7.7, 5.937], [4.352, 5.691, 7.542], [10.115, 7.166, 11.986], [0.322, -0.28, 10.925], [7.597, 3.036, 6.286], [9.241, 5.176, 6.047], [2.813, 10.186, 9.568], [8.169, 3.365, 15.953], [6.497, 7.047, 13.885], [9.753, 3.099, 7.758], [3.001, 5.193, 14.152], [5.626, 4.54, 5.527], [3.855, 8.33, 7.841], [4.02, 8.399, 6.211], [4.667, 7.1, 5.475], [5.421, 1.825, 5.788], [1.115, 1.322, 7.967], [6.856, 0.697, 9.9], [2.792, 3.655, 7.802], [5.012, 0.698, 8.137], [2.661, 8.774, 8.863], [3.067, 4.83, 5.407], [4.486, 3.553, 12.62], [8.626, 5.834, 9.102], [0.314, 9.39, 20.148], [7.312, 4.457, 19.658], [1.726, 1.746, 24.708], [5.935, 8.363, 19.374], [0.662, 9.149, 18.182], [10.061, 4.714, 18.473], [6.976, 8.143, 24.281], [1.724, 5.557, 23.186], [-0.024, 8.145, 24.284], [-0.024, 2.893, 24.283], [6.976, 6.67, 22.893], [8.712, 0.124, 21.142], [-0.025, 9.395, 22.699], [4.013, 6.553, 16.42], [-0.024, 1.422, 22.893], [5.227, 6.998, 24.707], [-0.024, 4.145, 22.7], [6.944, 9.814, 20.485], [8.724, 9.438, 24.654], [7.003, 3.142, 17.03], [0.783, 2.706, 19.506], [0.41, 7.248, 14.583], [8.725, 1.746, 24.707], [5.028, 3.06, 19.933], [3.476, 8.143, 24.284], [6.975, 1.421, 22.893], [5.988, 1.691, 17.933], [5.225, 5.557, 23.185], [8.726, 4.886, 15.859], [9.079, 2.706, 20.846], [1.024, 5.586, 16.523], [5.56, 8.314, 13.365], [1.725, 6.997, 24.709], [5.341, 5.601, 21.178], [5.225, 0.308, 23.182], [8.726, 6.996, 24.708], [5.184, 0.06, 21.106], [0.023, 7.267, 18.944], [3.474, 4.143, 22.702], [10.016, 7.748, 20.873], [6.975, 9.394, 22.697], [3.831, 4.628, 20.166], [3.474, 9.393, 22.7], [3.572, 9.721, 14.544], [1.723, 9.438, 24.657], [1.725, 0.308, 23.184], [-0.024, 6.671, 22.894], [8.726, 0.309, 23.182], [5.225, 1.748, 24.708], [5.225, 4.189, 24.659], [9.602, 8.706, 16.903], [9.038, 5.791, 21.049], [6.975, 2.893, 24.284], [3.476, 1.421, 22.894], [1.758, 0.674, 21.121], [3.475, 6.67, 22.897], [6.973, 4.144, 22.7], [1.722, 4.188, 24.66], [6.827, 6.394, 19.911], [8.726, 5.558, 23.184], [3.342, -0.153, 20.189], [7.273, 0.232, 17.191], [4.843, 5.961, 18.916], [-0.128, 0.985, 20.276], [4.318, 7.732, 18.207], [8.725, 4.187, 24.656], [9.839, 0.434, 18.408], [9.359, 0.321, 16.44], [5.226, 9.439, 24.656], [-0.134, 4.288, 20.508], [7.008, 2.994, 20.777], [3.476, 2.893, 24.284], [8.418, 9.018, 11.382], [5.055, 1.104, 16.083], [1.807, 1.03, 10.678], [1.114, 3.542, 17.502], [8.542, 3.177, 12.797], [4.923, 9.088, 16.768], [9.419, 6.469, 17.102], [6.308, 9.85, 15.435], [7.598, 2.946, 14.482], [1.658, 5.218, 21.002], [2.695, 4.318, 18.501], [6.998, 1.253, 19.619], [2.3, 8.375, 17.088], [3.944, 9.487, 12.592], [8.126, 8.069, 20.562], [3.032, 0.307, 16.638], [5.249, 0.856, 12.93], [8.131, -0.068, 14.821], [3.144, 8.495, 19.623], [7.068, 7.64, 15.253], [9.496, 2.41, 16.306], [1.992, 0.199, 18.545], [2.464, 2.329, 16.48], [2.4, 6.862, 15.416], [7.71, 6.596, 18.094], [0.868, 0.027, 16.214]]}, "run_times": ["melt and quench of 2 cells with the learned potential PET-MAD, 64 runs (170 atoms): 4,447 to 6,312 s each on 4 vCPUs (AMD EPYC).", "r²SCAN relaxation, 128 runs (170 atoms): 335 to 3,341 s each on 16 vCPUs (AMD EPYC, Intel Xeon).", "HSE06 single point, 4 runs (170 atoms): 583 to 734 s each on 16 vCPUs (AMD EPYC)."]}